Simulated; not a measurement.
{"formula": "Cs3BiO4", "space_group": "Imm2", "property": "spin–orbit splittings at the band edges", "method": {"name": "r²SCAN with spin–orbit coupling", "program": "dft", "known_error": "In our tests on 11 semiconductors with no atom heavier than tellurium, r²SCAN's split-off energies were typically 5% under the measured ones (in Carrier and Wei, arXiv:cond-mat/0403409), while its gaps are usually too narrow, and its spin splittings have had only one test against measurement (Sakano et al., arXiv:1205.3005)."}, "notes": ["The bands, and so the gap, were made self-consistent with spin–orbit coupling, with no atom moved.", "The remaining notes are on the crystal's structure and ground state.", "The gap in r²SCAN+rVV10 is typically 20 to 30% too narrow, by our tests."], "caution": "The crystal's structure or ground state is in some doubt; see the notes after the results.", "values": {"r²SCAN_gap_without_the_coupling_eV": 2.6, "r²SCAN_gap_with_the_coupling_eV": 2.61, "valence_top_at": "Γ", "conduction_bottom_at": "Γ", "valence_spin_splitting_meV": 0, "valence_spin_splitting_coefficient_α_eV_Å": "under 0.05", "conduction_spin_splitting_meV": 0, "conduction_spin_splitting_coefficient_α_eV_Å": "under 0.05"}, "structure": {"cell": {"a": 6.635, "b": 9.184, "c": 6.959}, "sites": [["Cs", "2a", 0, 0, 0], ["Cs", "4d", 0, 0.2377, 0.4876], ["Bi", "2b", 0, 0.5, 0.0317], ["O", "4c", 0.256, 0, 0.6989], ["O", "4d", 0, 0.3174, 0.8751]], "relaxed_in": "r²SCAN+rVV10", "starting_structure": "a calculated one from the Open Quantum Materials Database"}, "ground_state": {"method": "r²SCAN+rVV10", "program": "dft", "energy_above_hull_meV_per_atom": 62, "magnetic_order": "none"}, "notes_on_the_results": {"notes": ["Without the coupling, neither edge is a threefold level that lies clear of the other bands, so no split-off energy is given.", "Spins at the valence edge: the band's two branches lie within 1 meV of each other. Near Γ they have no splitting that is linear in k, or one with a coefficient under 0.05 eV Å. The fit gives about 0.044, which is too small to be resolved here.", "Spins at the conduction edge: the band's two branches lie within 1 meV of each other. Near Γ they have no splitting that is linear in k, or one with a coefficient under 0.05 eV Å. The fit gives about 0.031, which is too small to be resolved here.", "The remaining notes are on the crystal's structure and ground state.", "The crystal lies 62 meV per atom above another structure of this formula, one built by analogy with a form of K₃BiO₄, in space group P-1."]}, "run_times": {"this_property": ["r²SCAN single point, 2 runs (8 atoms): 8 s (48 k-points) and 26 s (192 k-points) on 4 vCPUs (Intel Xeon).", "r²SCAN single point with band energies, 2 runs (8 atoms, 48 k-points): 8 s (bands at 4 k-points) and 17 s (bands at 70 k-points) on 4 vCPUs (Intel Xeon).", "r²SCAN+SOC single point with band energies (8 atoms, 48 k-points, with a search for the band edges over many further k-points): 23 s on 16 vCPUs (Intel Xeon).", "Together these used 10 vCPU-minutes."]}}